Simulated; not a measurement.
{"molecule": "WCl5(SMe2)", "what": "The cross section and rate for the ionisation of pentachloro(dimethyl sulfide)tungsten by electrons, with its polarisability, in the gas", "formula": "C2H6Cl5SW", "ligands": {"SMe2": "dimethyl sulfide"}, "about": "Each species is calculated as one molecule in vacuum, in its lowest form found. Molecules are chosen to fill series, and some have never been made.", "series": ["The ions of MCl5(SMe2), in the gas", "The ions of WCl5L (L neutral), in the gas"], "method": {"structure": "The lowest form found of the neutral, a doublet, from starts that the learned potential OrbMol-v2 proposed. It was relaxed in ωB97X-D3(BJ), in PySCF.", "cross_section": "The binary-encounter-Bethe (BEB) model of Kim and Rudd (Phys. Rev. A 50, 3954), a formula with no fitted constant, on the binding and kinetic energies of Hartree–Fock orbitals from PySCF 2.15.1. Those are in def2-TZVP. The level with the largest share (88%) of the orbital that ωB97X-D3(BJ)'s ion lacks is moved to ωB97M-V's vertical ionisation energy, as is any that lies above that, and the others keep Hartree–Fock's energies, which are often too deep. The rates depend strongly on those levels, so they're rougher than the peak. It's the total over all the ions that a collision gives, but leaves out excitation followed by autoionisation. Orbitals of like energies are listed together. Atoms beyond Ne have that basis uncontracted, and SBKJC core potentials, after Huo and Kim (Chem. Phys. Lett. 319, 576). Ionisation from those cores is left out.", "on_G₀W₀'s_levels": "The same sum, on ωB97X-D3(BJ)'s orbitals in that basis, with their binding energies from PySCF's G₀W₀ (density-fitted, by analytic continuation), and with no level moved. Each estimates a band of the photoelectron spectrum, without spin–orbit coupling, though beyond about 20 eV a real band often breaks up into satellites. Levels that DFT puts deeper than 40 eV only keep DFT's energies, and are marked so. A level's make-up is Löwdin's, in the free atoms' orbitals. Each spin has levels of its own, which only roughly stand for the ion's multiplets.", "dipole_and_polarisability": "ωB97M-V without its VV10 term, in PySCF, with all electrons in x2c-TZVPPall and diffuse functions. The polarisability is the electronic part alone, from the dipole in small static fields."}, "checks_against_measurements": ["On 1 measured peak cross section of a transition metal's compound, BEB on Hartree–Fock's levels is off by 0.30 Å² (2.0%), but that is too few to judge. BEB on G₀W₀'s levels is off by 9.7%.", "The rates, and the cross sections away from the peak, aren't checked.", "On 23 measured first photoelectron bands of transition metals' compounds (mostly closed shells), G₀W₀ is off by a mean of 0.25 eV (2.6%) and at most 0.7 eV, which passes the limit of 5% that was set beforehand. Their deeper levels aren't checked.", "On 16 measured polarisabilities (of hydrides, halides, three metallocenes and OsO4), ωB97M-V is off by a mean of 0.31 Å³ (3.6%), which passes the limit of 6% that was set beforehand, as do its trends. It had no case like this one, so this counts as unchecked."], "doubts": ["Some of these results are doubtful; see the notes after them."], "vertical_ionisation_energy_eV": {"ωB97M-V": 8.41, "PBE0-D3(BJ)": 8.06, "r²SCAN-D4": 7.78, "B2GP-PLYP-D3(BJ)": 7.85}, "Hartree–Fock_orbitals_[binding_eV,kinetic_eV,electrons]": [[10.8, 40.7, 1, "moved to the ionisation energy"], [11.4, 24.8, 3], [11.6, 25.7, 2], [12.1, 25.0, 5], [12.4, 25.2, 4], [12.7, 24.9, 2], [13.9, 23.8, 2], [14.1, 25.3, 2], [14.2, 22.9, 3], [14.9, 21.7, 1], [14.9, 24.0, 3], [15.1, 27.6, 3], [15.5, 26.7, 2], [15.9, 26.0, 1], [15.9, 32.4, 1], [16.6, 26.0, 4], [17.2, 26.0, 2], [17.8, 23.6, 2], [18.2, 22.4, 2], [23.6, 25.9, 2], [27.1, 34.1, 2], [29.1, 15.8, 4], [29.6, 15.9, 4], [30.3, 16.4, 2], [31.0, 19.1, 2], [56.7, 50.6, 2], [58.2, 50.4, 2], [59.2, 50.2, 2], [98.6, 37.0, 2], [307.3, 435.9, 4]], "BEB_cross_section_Å²": {"10 eV": 0.138, "12 eV": 0.446, "15 eV": 3.06, "20 eV": 9.61, "30 eV": 18.8, "50 eV": 26.3, "70 eV": 27.8, "100 eV": 26.9, "200 eV": 21.0, "500 eV": 12.2, "1000 eV": 7.34}, "its_peak": {"eV": 72, "Å²": 27.8}, "BEB_rate_coefficient_for_Maxwellian_electrons_m³_per_s": {"kT = 2 eV": {"value": 4.9e-16, "with_the_methods'_highest_and_lowest_ionisation_energies": [4.9e-16, 5.7e-16]}, "kT = 3 eV": {"value": 4.5e-15, "with_the_methods'_highest_and_lowest_ionisation_energies": [4.5e-15, 4.8e-15]}, "kT = 5 eV": {"value": 3.3e-14, "with_the_methods'_highest_and_lowest_ionisation_energies": [3.3e-14, 3.4e-14]}, "kT = 10 eV": {"value": 1.9e-13, "with_the_methods'_highest_and_lowest_ionisation_energies": [1.9e-13, 1.9e-13]}}, "on_G₀W₀'s_levels": {"G₀W₀_levels_[binding_eV,kinetic_eV,electrons,make-up]": [[8.3, 43.3, 1, "50% W 5d, 48% Cl 3p"], [10.5, 24.6, 2, "55% S 3p, 34% Cl 3p"], [10.6, 26.2, 3, "100% Cl 3p"], [11.1, 25.2, 5, "97% Cl 3p"], [11.3, 25.4, 4, "94% Cl 3p"], [11.7, 25.4, 2, "59% Cl 3p, 22% S 3p"], [12.6, 23.8, 3, "87% Cl 3p"], [12.9, 24.7, 4, "79% Cl 3p"], [13.5, 25.4, 4, "60% Cl 3p, 23% W 5d"], [13.6, 24.0, 1, "60% Cl 3p, 28% W 5d"], [13.9, 28.0, 2, "50% Cl 3p, 26% W 5d"], [13.9, 29.0, 2, "44% C 2p, 20% H 1s"], [14.2, 26.3, 2, "53% Cl 3p"], [14.7, 25.7, 2, "70% Cl 3p"], [15.4, 26.8, 2, "56% C 2p, 33% H 1s"], [15.8, 25.8, 2, "50% C 2p, 22% H 1s"], [16.5, 23.0, 4, "50% C 2p, 24% H 1s"], [20.9, 27.0, 2, "28% S 3s, 24% H 1s"], [23.9, 34.9, 2, "52% C 2s, 33% H 1s"], [24.3, 15.9, 4, "92% Cl 3s"], [24.6, 16.0, 4, "92% Cl 3s"], [25.3, 15.8, 2, "72% Cl 3s"], [26.4, 19.5, 2, "36% S 3s, 26% C 2s"], [51.9, 50.3, 5, "98% W 5p", "DFT's"], [52.4, 50.2, 1, "98% W 5p", "DFT's"], [87.9, 37.4, 2, "98% W 5s", "DFT's"], [281.2, 435.5, 4, "99% C 1s", "DFT's"]], "BEB_cross_section_Å²": {"10 eV": 0.149, "12 eV": 1.27, "15 eV": 5.47, "20 eV": 13.5, "30 eV": 24.1, "50 eV": 31.9, "70 eV": 33.0, "100 eV": 31.5, "200 eV": 24.2, "500 eV": 13.8, "1000 eV": 8.28}, "its_peak": {"eV": 68, "Å²": 33.0}, "BEB_rate_coefficient_for_Maxwellian_electrons_m³_per_s": {"kT = 2 eV": 8.5e-16, "kT = 3 eV": 7.2e-15, "kT = 5 eV": 4.7e-14, "kT = 10 eV": 2.4e-13}, "agreement": "Its first level, at 8.28 eV, is 1% below ωB97M-V's vertical ionisation energy without its spin–orbit shift. Its peak is 19% above that on Hartree–Fock's levels, and its rate at kT = 3 eV is 58% above theirs."}, "in_ωB97M-V": {"dipole_moment_D": 5.73, "mean_polarisability_Å³": 25.0}, "atoms_in_ωB97X-D3(BJ)_Å": "W 0.000 0.000 0.000; Cl 0.821 -1.213 -1.800; Cl -0.715 1.166 1.875; Cl -1.807 0.666 -1.182; Cl -0.810 -1.916 0.903; Cl 1.340 1.767 -0.578; C 3.486 -0.743 0.205; S 2.093 -0.722 1.331; C 2.560 0.636 2.401; H 3.568 0.218 -0.320; H 3.308 -1.546 -0.520; H 4.393 -0.954 0.786; H 2.656 1.564 1.822; H 1.769 0.749 3.151; H 3.509 0.377 2.890", "notes_on_the_results": {"doubts": ["ωB97M-V lies 0.35 eV outside the other functionals' range for the vertical ionisation energy, so the main value is unsure. In smaller compounds of transition metals where it did so, CCSD(T) usually lay towards the others."]}, "run_times": ["ωB97X-D3(BJ) relaxations of a neutral species, with its vibrations, and its single points in four functionals and with spin–orbit coupling, and its ions at that structure, its Hartree–Fock orbitals and its dipole in small fields, in PySCF (15 atoms): 2,087 s on 16 vCPUs (AMD EPYC).", "ωB97X-D3(BJ) single points of a neutral and its cation, with the neutral's Hartree–Fock orbitals and G0W0 levels, in PySCF (15 atoms): 479 s on 16 vCPUs (Intel Xeon)."]}